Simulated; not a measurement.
{"formula": "Zr2CSb", "space_group": "P6_3/mmc", "property": "electron–phonon coupling and superconductivity", "method": {"name": "Harmonic phonons and their coupling to the electrons by linear response in PBEsol, with spin–orbit coupling, and then the isotropic Eliashberg equations, with an assumed μ* of 0.13, the conventional value (arXiv:cond-mat/9604124), which we take at the phonons' root mean square energy", "program": "dft", "known_error": "In our tests on 11 heavy superconductors it gave 0.4 to 3.4 times the measured transition temperatures, and typically 0.8 times."}, "notes": ["The mesh of phonons stands for a supercell 14 Å wide. The electrons' smearing of 0.4 eV, with which the phonons were calculated, can hide a weak charge-density wave. For the sums over the Fermi surface, the phonons and their coupling were interpolated onto a much denser mesh.", "Our own script gets the gap at 0 K, which is Δ and not 2Δ, from the isotropic transition by Mitrović's fit, the coherence length from that gap, and the penetration depth from λ and the plasma energy, as means over directions for a crystal without defects.", "It's in PBEsol since we don't run r²SCAN's linear response with spin–orbit coupling."], "caution": "Some of these results are doubtful; see the notes after them.", "structure": {"cell": {"a": 3.459, "c": 13.926}, "sites": [["Zr", "4f", "1/3", "2/3", 0.5876], ["C", "2a", 0, 0, 0], ["Sb", "2c", "1/3", "2/3", 0.25]], "relaxed_in": "r²SCAN", "starting_structure": "a calculated one, made by putting other elements into a structure from the Materials Project or the Crystallography Open Database and relaxing it with the learned potential PET-OMat"}, "values": {"electron_phonon_coupling_lambda": 0.5, "lambda_by_the_element_that_moves": {"Zr": 0.24, "C": 0.06, "Sb": 0.2}, "three_lowest_branches_share_of_lambda_percent": 31, "most_strongly_coupled_share_of_the_zone_that_gives_half_of_lambda_percent": 40, "superconducting_temperature_K": 1.2, "superconducting_temperature_at_other_mu_star_K": {"0.10": 2.1, "0.16": 0.64}, "superconducting_temperature_anisotropic_K": 1.4, "superconducting_temperature_by_mcmillans_formula_K": 1.5, "superconducting_temperature_by_allen_and_dynes_formula_K": 1.5, "superconducting_gap_meV": 0.19, "gap_spread_percent": 53, "london_penetration_depth_nm": 49, "coherence_length_nm": 420, "sommerfeld_coefficient_with_phonon_enhancement_mJ_per_K2_per_mol_of_formula_units": 7.2, "states_of_both_spins_at_fermi_level_per_eV_per_atom": 0.51, "plasma_energy_eV": 5.0, "root_mean_square_fermi_speed_1e6_m_per_s": 0.57, "coupling_weighted_logarithmic_mean_phonon_energy_meV": 17, "coupling_weighted_root_mean_square_phonon_energy_meV": 28, "lambda_times_mean_square_phonon_energy_meV2": 390, "phonon_energy_below_which_half_of_lambda_lies_meV": 17, "highest_phonon_energy_meV": 68}, "ground_state": {"method": "r²SCAN", "program": "dft", "energy_above_hull_meV_per_atom": 13, "magnetic_order": "none"}, "notes_on_the_results": {"notes": ["The values aren't for the structure given, but for the one to which it relaxes again in PBEsol without spin–orbit coupling, where its volume is 3.0% smaller.", "The anisotropic transition temperature is from equations that let the gap vary over the Fermi surface, and follow the density of states away from the Fermi level. At a quarter of that temperature, the middle 90% of the states at the Fermi level have gaps of 0.15 to 0.25 meV, a spread of 53% of their mean.", "With an eighth of the points on the mesh for the Fermi surface, λ comes out within 1%, and the transition within 0.1 K. The full mesh's density of states is within 3% of the converged one. The phonons' own mesh wasn't refined. At q = (0, 0, 0.5) and q = (0.5, 0, 0.5) in the reciprocal axes of the cell that is given, where a distortion would double the primitive cell, the phonons are merely interpolated, so an instability there could be missed."]}, "run_times": {"this_property": ["PBEsol single point, 2 runs (8 atoms): 7 s (98 k-points) and 11 s (900 k-points) on 4 vCPUs (Intel Xeon).", "PBEsol relaxation (8 atoms, 363 k-points, 5 steps): 3 s on one H100 GPU.", "PBEsol+SOC DFPT electron–phonon coupling with its ground state, Boltzmann resistivity and Eliashberg equations (8 atoms, 128 k-points, 16-point q-mesh, 3,456-point fine k- and q-mesh): 17 min on 60 vCPUs (Intel Xeon).", "Together these used 17 vCPU-hours and 3 s of an H100."]}}